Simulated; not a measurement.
{"formula": "CaTiF6", "space_group": "Fm-3m", "property": "core-level binding energy in X-ray photoemission", "of": {"line": "F 1s"}, "method": {"name": "HSE06 without the valence electrons' spin–orbit coupling, with a core electron taken out of one atom in a supercell of 64 atoms, and the valence electrons relaxed (ΔSCF)", "program": "dft", "known_error": "In our tests without moments, this calculation in HSE06 missed 25 measured lines of B to Ti by 0.45 eV on average, mostly on the low side."}, "notes": ["The hole leaves the supercell charged. The DFT code adds 0.98 eV for its periodic images, with the electrons' permittivity of 2.0 that it gives in r²SCAN.", "Counted from the valence band's top, an energy tells as much of that top as of the atom's charge, and a spectrum that is counted from the Fermi level would lie higher.", "The energies are the calculation's own, with no measured line to set their scale. In the supercell, the DFT code's search for a lower state of the electrons was off. Satellites, vibrations and surfaces are left out.", "The remaining notes are on the crystal's structure and ground state.", "A measured crystal that otherwise matches it is reported with a distortion to a lower symmetry, which the calculated one lacks.", "The gap of a halide in r²SCAN is typically 25 to 35% too narrow, by our tests."], "structure": {"cell": {"a": 8.241}, "sites": [["Ca", "4a", 0, 0, 0], ["Ti", "4b", 0.5, 0.5, 0.5], ["F", "24e", 0.2731, 0, 0]], "relaxed_in": "r²SCAN", "starting_structure": "a measured one from the Crystallography Open Database"}, "values": {"binding_energy_from_the_valence_band_top_eV": 679.17, "counted_from": "the valence band's top"}, "ground_state": {"method": "r²SCAN", "program": "dft", "energy_above_hull_meV_per_atom": 0, "magnetic_order": "none"}, "notes_on_the_results": {"notes": ["The same calculation in plain r²SCAN gives 681.09 eV. Part of that difference is the core's own, and alike in all of the element's crystals.", "The remaining notes are on the crystal's structure and ground state.", "The crystal's relaxation began in space group R-3m with 8 atoms in the primitive cell, and ended within 0.03 Å of the higher symmetry of space group Fm-3m."]}, "run_times": {"this_property": ["HSE06 single point (8 atoms, 32 k-points): 18 s on 16 vCPUs (AMD EPYC).", "r²SCAN DFPT permittivity and Born charges with their ground state (8 atoms, 4×4×4 k-mesh): 42 s on 4 vCPUs (Intel Xeon).", "pydefect, image-charge correction: 2 s on 4 vCPUs (AMD EPYC).", "HSE06 ΔSCF core-level binding energy from a ground state and a spin-polarised core-hole run (64 atoms, 4 k-points): 6.8 min on 32 vCPUs (AMD EPYC).", "r²SCAN single point (8 atoms, 32 k-points): 2 s on 4 vCPUs (Intel Xeon).", "r²SCAN ΔSCF core-level binding energy from a ground state and a spin-polarised core-hole run (64 atoms, 4 k-points): 40 s on 16 vCPUs (AMD EPYC).", "Together these used 3.9 vCPU-hours."]}}